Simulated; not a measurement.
{"formula": "Mg5PdIn6", "space_group": "Immm", "property": "plasma frequency and Fermi velocity", "method": {"name": "r²SCAN", "program": "The DFT code and BoltzTraP2 26.3.1", "known_error": "In our tests on 28 metals, its plasma frequencies missed the measured ones by 13% in the median and were mostly too high, most of all in the magnets Fe and FeSn, at 1.7 and 2.6 times the measured."}, "notes": ["BoltzTraP2 interpolated the bands from 7244 irreducible k-points. The sums over the Fermi surface are at 300 K, without spin–orbit coupling. The plasma frequency is Drude's, unscreened. All electrons are taken to have one mean free path λ, which isn't calculated. Correlations that make electrons heavier are left out."], "structure": {"cell": {"a": 4.465, "b": 8.68, "c": 13.347}, "sites": [["Mg", "2a", 0, 0, 0], ["Mg", "4i", 0, 0, 0.3457], ["Mg", "4j", 0.5, 0, 0.1672], ["Pd", "2d", 0.5, 0, 0.5], ["In", "4h", 0, 0.2482, 0.5], ["In", "8l", 0, 0.2541, 0.1631]], "relaxed_in": "r²SCAN", "starting_structure": "a calculated one from the Alexandria database"}, "values": {"plasma_frequency_eV": 7.32, "rms_fermi_velocity_1e5_m_per_s": 11.2, "resistivity_times_mean_free_path_1e-16_ohm_m2": 10.8, "lowest_plasma_frequency_eV": 7.07, "highest_plasma_frequency_eV": 7.79, "resistivity_times_mean_free_path_along_best_axis_1e-16_ohm_m2": 9.94, "resistivity_times_mean_free_path_along_worst_axis_1e-16_ohm_m2": 11.5}, "ground_state": {"method": "r²SCAN", "program": "dft", "energy_above_hull_meV_per_atom": 52, "magnetic_order": "none"}, "notes_on_the_results": {"notes": ["The plasma frequency is 7.79 eV along a, 7.08 along c and 7.07 along b, with a root mean square of 7.32. On their own k-mesh, these sums have 0.35 states per eV and atom at the Fermi level.", "The resistivity times λ is 9.94 × 10⁻¹⁶ Ω m² along a, 11.2 along b and 11.5 along c, with a harmonic mean of 10.8."]}, "run_times": {"this_property": ["r²SCAN single point with band energies, 15 runs (12 atoms, 189 k-points): from 13 s (bands at 60 k-points) to 1.7 min (bands at 1,811 k-points) on 16 vCPUs, summing to 12 min.", "BoltzTraP2, band interpolation and Boltzmann transport, 5 runs (12 atoms, 9 bands): from 11 s (60 irreducible k-points) to 45 s (2,493 irreducible k-points) on 4 vCPUs (Intel Xeon), summing to 1.9 min.", "BoltzTraP2, band interpolation and Boltzmann transport (12 atoms, 9 bands, 7,244 irreducible k-points): 2.9 min on 32 vCPUs (Intel Xeon).", "Together these used 4.9 vCPU-hours."]}}